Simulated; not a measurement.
{"formula": "La3Au2In4", "space_group": "C2/m", "property": "orbital make-up of the electronic states", "method": {"name": "r²SCAN, with Löwdin's projections of the states", "program": "our DFT code", "known_error": "In our tests on 61 crystals, our DFT code and VASP agreed within 0.05 eV on a centre and 1 point on a share nine times in ten, but another choice of orbitals often changes a share by 10 to 60% of itself, and typically moves a centre by 0.1 eV, or by 0.3 for an early metal's d and 0.7 for a metal's p."}, "notes": ["Our DFT code projects the states on free atoms' orbitals, made orthogonal by Löwdin's method, and our own script averages over energy, so counts and shares are approximate.", "A shell's centre is the mean energy of the middle 80% of its filled states, over all its element's atoms, and its marks are the means around their 10% and 90% points. Its count includes its share of the bonds, so a formally empty shell has one too.", "Energies are from the Fermi level, and states are counted down to −12 eV, or −17 for La 5d, In 5s and In 5p. A shell may have gaps between its marks, so its centre is a mean and needn't be a level. Weight in a distant band can pull a mark far out, and the centre too.", "Densities of states are of both spins, and are converged to about 5%, except beside narrow peaks and in dips. Those at the Fermi level are averaged over about 0.1 eV, so beside a steep edge they take in its tail.", "The rest of the states lies in shells that aren't named, such as most elements' outer s, or in no orbital, as between the atoms. Most metals' empty p shells aren't projected on, so their neighbours' counts and shares take in part of that weight.", "The d shell of La is wide enough to take in part of the neighbours' states, so its weight in the filled states and at the Fermi level can be too high.", "The f shell of La is empty in the free atom, so its count is mixed in from other states, and its weight in the filled states and at the Fermi level depends much on the projection.", "These states are calculated without spin–orbit coupling, which would split Au 5d and In 5p."], "values": {"filled_shells": {"La 5d": {"electrons_per_atom": 2.1, "centre_eV": -2.45, "lower_mark_eV": -6.2, "upper_mark_eV": -0.4}, "La 4f": {"electrons_per_atom": 0.2, "centre_eV": -1.71, "lower_mark_eV": -4.9, "upper_mark_eV": -0.3}, "Au 5d": {"electrons_per_atom": 9.5, "centre_eV": -4.92, "lower_mark_eV": -5.6, "upper_mark_eV": -4.3}, "In 5s": {"electrons_per_atom": 1.1, "centre_eV": -5.99, "lower_mark_eV": -7.8, "upper_mark_eV": -2.6}, "In 5p": {"electrons_per_atom": 2.2, "centre_eV": -2.43, "lower_mark_eV": -5.9, "upper_mark_eV": -0.8}}, "states_at_the_fermi_level_per_eV_per_atom": 0.59, "mean_states_per_eV_per_atom_in_ranges_from_the_fermi_level": {"−1.5 to 0 eV": 0.55, "−0.3 to 0 eV": 0.41, "0 to 0.3 eV": 0.8, "0 to 1.5 eV": 0.91}, "shares_at_the_fermi_level_percent": {"La 5d": 59, "In 5p": 19, "La 4f": 5, "Au 5d": 3, "In 5s": 2, "the rest": 12}, "states_at_the_fermi_level_per_eV_per_atom_of_its_element": {"La 5d": 1.04, "La 4f": 0.085, "Au 5d": 0.075, "In 5s": 0.03, "In 5p": 0.26}}, "structure": {"cell": {"a": 11.684, "b": 4.838, "c": 9.288, "beta": 112.91}, "sites": [["La", "2a", 0, 0, 0], ["La", "4i", 0.3218, 0, 0.3556], ["Au", "4i", 0.3981, 0, 0.7281], ["In", "4i", 0.0214, 0, 0.3562], ["In", "4i", 0.258, 0, 0.9161]], "relaxed_in": "r²SCAN", "starting_structure": "a calculated one from the Alexandria database"}, "ground_state": {"method": "r²SCAN", "program": "our DFT code", "energy_above_hull_meV_per_atom": 9, "magnetic_order": "none"}, "notes_on_the_results": {"notes": ["Within 1.5 eV of the Fermi level the density of states, per eV and atom and averaged over about 0.1 eV, is highest (2.68) at the upper end of that range. Within 1.5 eV of the Fermi level it is lowest (0.19) at −0.40 eV."]}, "run_times": {"this_property": ["Our DFT code, r²SCAN single point with density of states (9 atoms, 9×9×9 k-mesh, 16×16×16 k-mesh for the density of states): 2.0 min on 16 vCPUs (AMD EPYC)."]}}